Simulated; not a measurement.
{"formula": "NaYRuH6", "space_group": "F-43m", "property": "point defect", "of": {"defect": "Y on Ru's site"}, "method": {"name": "r²SCAN supercell at one k-point, searched from several starting structures in PBEsol, corrected for its size, and set against HSE06's band edges", "program": "VASP 6.6.1, with our DFT code for the band edges and the permittivity, and pydefect 0.10.1 for the correction"}, "notes": ["Charges from +1 to −1 were calculated, in a supercell of 72 atoms whose images lie 9.9 Å apart. There, at one mean-value k-point, away from Γ, VASP relaxed twelve defect structures with PBEsol, and then, with r²SCAN, the best at each charge that the defect held. A relaxation stops, often at its first step in the second functional, once it is predicted to gain under 4 meV more in the first or 8 meV in the second, and that gain is counted. One that runs out of steps may have up to 50 meV left. The size correction (after Kumagai and Oba) uses a static permittivity of 11.8.", "The remaining notes are on the crystal's structure and ground state.", "The gap in r²SCAN is typically 20 to 30% too narrow, by our tests."], "caution": "Some of these results are doubtful; see the notes after them.", "structure": {"cell": {"a": 6.994}, "sites": [["Na", "4a", 0, 0, 0], ["Y", "4b", 0.5, 0.5, 0.5], ["Ru", "4c", 0.25, 0.25, 0.25], ["H", "24g", 0.0075, 0.25, 0.25]], "relaxed_in": "r²SCAN", "starting_structure": "a calculated one, made by putting other elements into a structure from the Materials Project or the Crystallography Open Database and relaxing it with the learned potential PET-OMat"}, "values": {"host_band_gap_eV": 3.95, "stable_charges": [1, 0], "further_charges_may_be_stable": true, "transition_levels": [{"charges": "+1/0", "above_valence_band_eV": 3.24, "below_conduction_band_eV": 0.71, "kind": "electron localised at the defect"}], "formation_energy_with_fermi_level_at_valence_band_top_eV": {"+1": 2.93, "0": 6.16}, "formation_energy_with_fermi_level_in_mid_gap_eV": 4.9, "growth_for_these_energies": {"favours_the_defect": "most", "chemical_potentials_from_elements_at_0_K_eV": {"Y": -0.98, "Ru": -0.12}, "in_equilibrium_with": ["H₂ gas at 1000 K and 1 bar", "elemental Na", "solid YH₂ from the Materials Project"]}, "opposite_growth": {"chemical_potentials_from_elements_at_0_K_eV": {"Y": -1.1, "Ru": 0.0}, "in_equilibrium_with": ["H₂ gas at 1000 K and 1 bar", "elemental Na", "elemental Ru"], "adds_to_formation_energy_eV": 0.24}, "unpaired_electrons": {"+1": 0, "0": 1}, "capture_of_a_carrier": {"charge_before": 0, "captures": "hole", "zero_phonon_line_eV": 3.24, "relaxation_energy_eV": 0.54, "mean_phonon_energy_meV": 48, "huang_rhys_factor": null, "classical_barrier_to_nonradiative_capture_eV": 3.33, "emission_peak_if_radiative_eV": 2.69, "emission_width_at_300_K_eV": 0.44}}, "ground_state": {"method": "r²SCAN", "program": "our DFT code", "energy_above_hull_meV_per_atom": 0, "magnetic_order": "none"}, "notes_on_the_results": {"notes": ["Aligned by the mean electrostatic potential, HSE06's valence-band top lies 0.69 eV below r²SCAN's, and its conduction-band bottom 0.35 eV above r²SCAN's, whose gap is 2.90 eV with the supercell's settings. Unless it is said below, a deep level stays put while those edges move, so its depth changes by that edge's shift.", "At the level (+1/0) the electron is localised on and around one Y (one with 6 H neighbours). Its energy is taken from the orbital that it fills, in the distorted cell with that orbital empty, since r²SCAN would spread it out, and moves with the conduction-band bottom from r²SCAN to HSE06. It isn't known whether the defect can turn negative, since no starting structure put a second electron into the first one's distortion.", "At a charge of +1, it has 6 H at 1.97 to 2.12 Å, where Ru had 6 H at 1.70 Å, and lies 0.9 Å off the site, and one Na atom has moved 0.8 Å away from the defect's site. At a charge of 0 the defect has the localised electron. 45% of its orbital is on one Y, with 34% in all on two more Y nearby. The first Y's 6 bonds to H, of 1.97 to 2.12 Å, change by between −0.03 and +0.03 Å. The Y moves 0.27 Å relative to those neighbours.", "At a charge of 0 the defect can capture a hole from the valence-band top, which frees 3.24 eV. The atoms then move, by 5.0 amu^½ Å in mass-weighted distance, and give 0.54 eV to phonons, so the emission peaks at 2.69 eV. Of that relaxation, 0.25 eV is the correction for the cell's size, mostly for the ions' polarisation beyond it. The motion and its forces are only those within the cell. By the forces that set off that motion, the phonons' mean energy is 48 meV, and so the Huang–Rhys factor is 11. That makes the band 0.38 eV wide at half its height in the cold, and 0.44 eV at 300 K. The two states' parabolas cross 3.3 eV up, which is the classical barrier to capture without light. Any error in HSE06's gap passes into these energies. Stiff modes rule the phonons' mean energy, and far softer ones the atoms' motion, so that Huang–Rhys factor can't be trusted. The hole is taken from its band's edge, though by this method it first traps itself in this crystal, by 0.61 eV, which would lower the zero-phonon line by as much. In our tests in GaN, this method's emission peaks were 0.15 to 0.9 eV too low.", "At a charge of −1 the extra electrons spread widely from each of the search's usual starting structures that settled in PBEsol, whose conduction band lies too low. So four distorted starting structures were relaxed again at a k-point where that band lies 0.33 eV higher. The lowest structure that kept those electrons localised wasn't the best at that charge back at the usual k-point. A DX centre isn't ruled out.", "These further numbers aren't settled. A state at a charge of −1 isn't counted, since this method can't put a further, loosely held electron on the same footing as the trapped first one. If it is counted, then by r²SCAN's own states, at +1, 0 and −1, without the trapped one, (0/−1) lies 0.13 eV below the conduction-band bottom. A carrier in a wide orbital is counted from its band edge there, and moves with it from r²SCAN to HSE06. The energy of so spread an electron depends on the cell. At its one k-point, the perfect crystal's lowest empty level lies 0.43 eV above the conduction-band bottom.", "H₂ is taken as no richer than at 1000 K and 1 bar, and all else is at 0 K. The supercell's shape and volume were held, and the strain around this Y reaches its images, so the formation energies may be too high or too low.", "Only the nearest neighbours are listed, so longer bonds may be left out. Where Y has a partly filled d shell, its levels are less sure, since r²SCAN misplaces such a shell. In such a compound of Ru, HSE06's gap may be too wide as well as too narrow, and the levels' depths err with it. The edges' error also passes into the formation energies of charged states, and of those with a shallow or localised carrier."], "on_the_method": {"known_error": "This sort of defect wasn't checked systematically, but donors' levels deeper than 0.1 eV were 0.4 eV from measured ones on average, and anion vacancies' 0.6 eV; formation energies were 0.5 eV off for Schottky and Frenkel pairs, nearly all in halides, and a like calculation of neutral oxygen vacancies was 0.8 eV off."}}, "run_times": {"this_property": ["Our DFT code, r²SCAN single point (9 atoms, 5×5×5 k-mesh): 5 s on 4 vCPUs (Intel Xeon).", "Our DFT code, HSE06 single point with band energies (9 atoms, 5×5×5 k-mesh, bands at 3 k-points): 11 s on 16 vCPUs (Intel Xeon).", "Our DFT code, r²SCAN single point with band energies (9 atoms, 6×6×6 k-mesh, bands at 4 k-points): 8 s on 4 vCPUs (Intel Xeon).", "Our DFT code, r²SCAN DFPT Γ-point phonons, permittivity and Born charges with their ground state (9 atoms, 6×6×6 k-mesh, further k-points of its own for the field's response): 20 s on 16 vCPUs (Intel Xeon).", "pydefect, finite-size charge corrections, 16 runs: 1 to 3 s each on 4 vCPUs (AMD EPYC), summing to 38 s.", "Its runs, timed or not, include those on the perfect crystal, and any on an element, but not those behind its hull of competing phases."]}}